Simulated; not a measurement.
{"formula": "Sc5Bi3", "space_group": "P6_3/mcm", "property": "electric field gradients and quadrupole couplings", "method": {"name": "r²SCAN", "program": "dft", "known_error": "In our tests on 74 crystals, none a known magnet or with a U, 83 quadrupole couplings lay typically 10% from the measured ones, but small ones can be far off, and in four salts with nearly degenerate d orbitals Fe's Mössbauer splittings were mostly 1.6 to 3 times too large."}, "notes": ["The gradients are for atoms at rest. Vzz is the tensor's principal value of largest size. A coupling is the size of eQVzz/h, for the isotope's tabulated quadrupole moment Q (Stone, IAEA, INDC(NDS)-0833, 2021, and for Bi arXiv:2503.19488). A site's number counts its element's sites in the structure's order. The gradients are calculated with harder PAW data than usual, which can change the gradients at elements other than Bi by about a tenth.", "Spin–orbit coupling is left out, which can move the gradients at and beside Bi. In our tests it moved some heavy elements' by next to nothing, and Bi's in Bi₂Se₃ by over half.", "The gradients are those of the magnetic state, whose order, uneven filling of the orbitals or slight distortion can give a site a gradient or an asymmetry that the structure's symmetry forbids. Where it makes a site's atoms differ, the largest is given. An NQR line leaves out the hyperfine field of that order, which would split it.", "The remaining notes are on the crystal's structure and ground state.", "r²SCAN can give a metal moments that are too large, or that the real one lacks, and can choose the wrong order."], "caution": "Some of these results are doubtful; see the notes after them.", "structure": {"cell": {"a": 8.642, "c": 6.017}, "sites": [["Sc", "4d", "1/3", "2/3", 0], ["Sc", "6g", 0.2432, 0, 0.25], ["Bi", "6g", 0.6138, 0, 0.25]], "relaxed_in": "r²SCAN", "starting_structure": "a calculated one from the Alexandria database"}, "values": {"sites": {"Sc1": {"Vzz_1e21_V_per_m2": -0.56, "asymmetry": 0.0, "isotope": "45Sc", "quadrupole_coupling_size_MHz": 3.0, "highest_NQR_line_MHz": 0.643}, "Sc2": {"Vzz_1e21_V_per_m2": -2.02, "asymmetry": 0.6, "isotope": "45Sc", "quadrupole_coupling_size_MHz": 10.8, "highest_NQR_line_MHz": 2.22}, "Bi": {"Vzz_1e21_V_per_m2": 17.7, "asymmetry": 0.36, "Vzz_axis": "along c", "isotope": "209Bi", "quadrupole_coupling_size_MHz": 181, "highest_NQR_line_MHz": 29.8}}}, "ground_state": {"method": "r²SCAN", "program": "dft", "energy_above_hull_meV_per_atom": 23, "magnetic_order": "ferromagnetic", "kind_of_order_is_decided_in_this_method": false}, "notes_on_the_results": {"notes": ["By Löwdin's projections, Bi's p orbital along the axis of Vzz holds 1.29 electrons, and the two across it 1.35 each on average. These counts move charge from anions to cations, so they compare only between sites with like neighbours, and to about 0.03 electron. In our tests an imbalance of under 0.2 electron followed the gradient poorly.", "At Sc1 and Sc2, a coarser mesh of k-points may change the gradient by up to a quarter, or by 0.04 × 10²¹ V/m² where it is small.", "The remaining notes are on the crystal's structure and ground state.", "The crystal lies 23 meV per atom above another structure of this formula, one from the Materials Project in space group Pnma.", "The magnetic order is undecided, since the lowest states are too close to rank with confidence."]}, "run_times": {"this_property": ["r²SCAN single point with electric field gradients, 2 runs (16 atoms, spin-polarised, 800 eV cutoff): 86 s (288 k-points) and 3.1 min (704 k-points) on 16 vCPUs (Intel Xeon).", "r²SCAN single point (16 atoms, 288 k-points, spin-polarised): 48 s on 16 vCPUs (Intel Xeon).", "Together these used 86 vCPU-minutes."]}}